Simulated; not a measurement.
{"formula": "Na6MnF12", "space_group": "P-1", "property": "refractive index and optical absorption", "method": {"name": "r²SCAN+U by independent particles, moved to HSE06's gap, without excitons, local fields, phonons or spin–orbit coupling", "program": "dft", "known_error": "We have no test on magnets, and in our tests on 54 other crystals with direct gaps over 1.2 eV, it missed the refractive index measured below the gap by 3% on average."}, "notes": ["Those differ slightly, which adds to the error of any difference between the runs, and can by itself fail a check.", "The onsets share the error of HSE06's gap. In our tests on 44 magnetic insulators of 3d metals, HSE06 missed the measured gap, mostly an edge of absorption, by 0.7 eV on average, and was usually too wide.", "Coordinates of k are in the reciprocal axes of the conventional cell.", "The remaining notes are on the crystal's structure and ground state.", "In our tests on five chlorides and bromides, the gap in r²SCAN with a U was up to 1.5 eV too narrow. We have tested no fluoride, whose gap may be several eV too narrow.", "r²SCAN+U can choose the wrong magnetic order, or give one to a crystal that really has none."], "caution": "Some of these results are doubtful; see the notes after them.", "structure": {"cell": {"a": 6.28, "b": 6.398, "c": 6.454, "alpha": 101.72, "beta": 93.56, "gamma": 99.99}, "sites": [["Na", "2i", 0.1594, 0.2764, 0.6035], ["Na", "2i", 0.2982, 0.5878, 0.1269], ["Na", "2i", 0.3821, 0.8312, 0.7137], ["Mn", "1a", 0, 0, 0], ["F", "2i", 0.0271, 0.9382, 0.7156], ["F", "2i", 0.0308, 0.2834, 0.9853], ["F", "2i", 0.1309, 0.5656, 0.4408], ["F", "2i", 0.2902, 0.0205, 0.0491], ["F", "2i", 0.4044, 0.5293, 0.8029], ["F", "2i", 0.4757, 0.1453, 0.5954]], "relaxed_in": "r²SCAN+U (U = 1.7 eV on Mn)", "starting_structure": "a calculated one from the Alexandria database"}, "values": {"refractive_index_at_long_wavelengths": 1.63, "electronic_permittivity": 2.69, "refractive_index_at_589_nm": 1.98, "refractive_index_at_589_nm_by_polarisation": {"at 38° from c": 1.45, "at 42° from a": 1.62, "at 36° from b": 2.88}, "birefringence_at_long_wavelengths": 0.505, "birefringence_at_589_nm": 1.43, "abbe_number": null, "onset_of_direct_absorption_at_1_per_μm_eV": 2.19, "onset_above_band_gap_eV": 0.01, "onset_of_direct_absorption_at_10_per_μm_eV": 2.41, "direct_absorption_at_589_nm_per_μm": 0, "efficiency_of_an_ideal_solar_cell_0.5_μm_thick_by_direct_absorption_percent": 15.0}, "ground_state": {"method": "r²SCAN+U", "program": "dft", "energy_above_hull_meV_per_atom": 26, "magnetic_order": "ferrimagnetic", "kind_of_order_is_decided_in_this_method": false}, "notes_on_the_results": {"notes": ["Every transition is moved up by 1.31 eV, which makes the least direct gap 2.19 eV, as in HSE06. That is also its band gap, to within 0.02 eV.", "The transition across r²SCAN+U's least direct gap, at the zone-boundary point k = (0.5, −0.5, 0), is weak: its Kane energy 2|p|²/m is 0.02 eV, as a mean over polarisations. No transition at that point up to 3.0 eV higher has a mean Kane energy of 1 eV.", "Some polarisation reaches 1 per μm at 2.19 eV, and at 2.52 eV all of them do, a spread of 0.33 eV. The first polarisation lies at 45° from c and the last at 29° from a, 88° apart. In between, the strongest absorption falls back to 0.01 per μm, at 2.34 eV.", "Up to 9 eV, the mean ε₂, smoothed by 0.1 eV, has 6 peaks, of which the lowest in energy and the most prominent are 7.3 at 2.5 eV, 1.6 at 4.5 eV, 1.4 at 7.0 eV and 2.1 at 7.9 eV.", "The mean index doesn't rise from 656 nm to 486, where it is 1.83 and 1.36, so it has no Abbe number.", "The mean indices, the absorption, its onsets and the efficiency are from n and k averaged over the three principal polarisations, whose permittivities are the eigenvalues of the complex tensor. The electronic permittivity is the mean of those eigenvalues in the static limit, and so needn't be the mean index squared.", "Sunlight (AM1.5G) offers 10.9 mA/cm² above the band gap of 2.18 eV, of which a film 500 nm thick on a mirror, with no reflection at its front, absorbs 8.7. With only the radiative loss of a perfect absorber with that gap, a film's efficiency would be 15.0%. That is as uncertain as the absorption near the edge.", "At photon energies where a polarisation has a negative ε₁ and an ε₂ under 0.05, it reflects light and hardly absorbs it, so its k counts as zero in the absorption, the onsets and the efficiency. Part of the solar current comes from photon energies at which a polarisation has a negative ε₁, and a flat face would reflect over 90% of its light. Leaving those k out would lower the efficiency from 15.0 to 12.9%.", "The shift exceeds the gap that it corrects, so the strength of the absorption near the edge is uncertain. Where that absorption is strong, the index is uncertain too, even at long wavelengths. In a magnet one shift for all transitions is crude, and those within an ion's own shell, which colour many such crystals, are missing.", "The remaining notes are on the crystal's structure and ground state.", "The crystal's relaxation began in space group R-3 with 19 atoms in the primitive cell, and didn't keep that symmetry.", "The magnetic order is undecided, since the lowest states are too close to rank with confidence."]}, "run_times": {"this_property": ["HSE06 single point with band energies (19 atoms, 36 k-points, bands at 7 k-points, spin-polarised): 64 s on 16 vCPUs (Intel Xeon).", "PBEsol+U single point (19 atoms, 18 k-points, spin-polarised): 7 s on 4 vCPUs (Intel Xeon).", "PBEsol+U single point (19 atoms, 18 k-points, spin-polarised): 8 s on 16 vCPUs (Intel Xeon).", "HSE06 single point with band energies, 2 runs (19 atoms, 36 k-points, bands at 7 k-points, spin-polarised): 7.8 to 9.1 min each on 16 vCPUs (Intel Xeon).", "PBEsol+U search for the lowest filling of the orbitals (19 atoms, 18 k-points, spin-polarised, light settings): 18 s on 4 vCPUs (Intel Xeon).", "r²SCAN+U single point with independent-particle optics, 2 runs (19 atoms, 180 k-points, spin-polarised): 4.8 min (1 k-point for the optics, 30 empty bands) and 65 min (60 empty bands, k·p interpolation between the k-points) on 4 vCPUs (Intel Xeon).", "Together these used 9.5 vCPU-hours."]}}